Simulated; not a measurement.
{"material": "amorphous Sn₆₇Si₂₀Mg₁₃ oxide", "family": "amorphous oxide semiconductors", "design": {"base": "Sn", "second": "Si", "second_percent": 20, "third": "Mg", "third_percent": 13, "fourth": null, "fourth_percent": 0}, "nominal_atomic_percent": {"Mg": 4.53, "O": 65.16, "Si": 6.97, "Sn": 23.34}, "method": "The learned potential PET-MAD-S 1.6 cooled 6 melts of about 100 atoms (starting temperature 3300 to 3900 K) at 72 to 85 K/ps, with its pressure corrected to DFT's, to 45% of their starting temperature, and then to 300 K in a few ps. r²SCAN+rVV10 then relaxed each glass's atoms and volume at 0 K. Springs kept the hot anions from pairing. So fast a quench leaves more disorder than a real glass has, and the composition may really crystallise or unmix. VASP then calculated the cells in r²SCAN+rVV10 at one k-point, without spin. A cell counts as relaxed if no force is over 0.15 eV/Å. A learned potential proposes how the ions follow a strain or a field, and directions in which it slides are pinned. That can leave one cell's modulus a fifth too high. The moduli are Voigt's averages, an upper bound. Neighbours are counted within 1.32 times the cation's usual distance to its three nearest anions, and their means are over the cations. The mean bond length averages each kind of bond's median. The formation energy is from the elements' crystals and molecules, whose runs had their own cutoff and k-meshes, with no correction. The electrons' responses are plain r²SCAN's. The spectrum is of independent electrons on a finer mesh, with the empty bands raised by HSE06's shift. Tauc's line is fitted where α is 30,000 to 200,000 per cm, and no gap is given where it ends well below the cells' lowest transitions. The index is at 633 nm, from ε∞ in a finite field, with that spectrum's dispersion.", "check_against_measurements": {"summary": "Against measurements on dense films and bulk glasses of oxides and oxynitrides, this method's mean error, and its root-mean-square error in a change, were: density 1% low and 5% (45 cases); Young's modulus 18% low and 21% (29 cases); index 1% high and 3% (34 cases); dielectric constant κ 3% low and 37% (76 cases); Tauc gap 13% low and 23% (31 cases, and 1 with no value). Over amorphous materials of all sorts, they were 1% high and 2% for 50 bond lengths, and 1% high and 13% for 53 coordination numbers. No formation energy or thermal conductivity was compared.", "properties": {"density": {"bar": "met", "least_change_taken_as_resolved": "12%"}, "Young's modulus": {"bar": "missed, with an error in a change of 21% (23% among films), against a bar of 11% and 64% for predicting no change", "least_change_taken_as_resolved": "26%"}, "refractive index": {"bar": "missed, with an error in a change of 4.1% among films, against a bar of 3.5% and 19% for predicting no change", "least_change_taken_as_resolved": "7%"}, "dielectric constant κ": {"bar": "missed, with an error in a change of 37% (45% among films), against a bar of 15% and 90% for predicting no change", "least_change_taken_as_resolved": "57%"}, "mean bond length": {"bar": "missed, with an error in a change of 2.7% among films, against a bar of 2% and 22% for predicting no change", "least_change_taken_as_resolved": "4%"}, "mean coordination number": {"bar": "missed, with an error in a change of 13% (15% among films), against a bar of 10% and 69% for predicting no change", "least_change_taken_as_resolved": "17%"}}}, "density_g_per_cm3": {"mean": 5.342, "standard_error": 0.031, "cells": 6}, "youngs_modulus_gpa": {"mean": 113.064, "standard_error": 4.098, "cells": 6}, "refractive_index": {"mean": 1.898, "standard_error": 0.005, "cells": 4}, "static_dielectric_constant": {"mean": 11.237, "standard_error": 0.259, "cells": 4}, "tauc_gap_ev": {"mean": 2.876, "standard_error": 0.076, "cells": 4}, "mean_coordination": {"mean": 5.34, "standard_error": 0.032, "cells": 6}, "mean_bond_length_angstrom": {"mean": 1.992, "standard_error": 0.002, "cells": 6}, "formation_energy_ev_per_atom": {"mean": -2.08, "standard_error": 0.01, "cells": 6}, "reuss_lower_bound_on_youngs_modulus_gpa": 101.7, "neighbours": {"Mg": {"O": {"number": 5.296, "median_distance_angstrom": 2.069}}, "O": {"Mg": {"number": 0.366, "median_distance_angstrom": 2.069}, "Si": {"number": 0.435, "median_distance_angstrom": 1.632}, "Sn": {"number": 2.054, "median_distance_angstrom": 2.055}}, "Si": {"O": {"number": 4.048, "median_distance_angstrom": 1.632}}, "Sn": {"O": {"number": 5.736, "median_distance_angstrom": 2.055}}}, "spectrum": {"note": "Near and below the gap it includes the defect states that so fast a quench leaves.", "photon_energy_ev": [1.9, 2.4, 2.9, 3.4, 3.9, 4.4, 4.9, 5.4, 5.9], "epsilon_2": [0.0, 0.0, 0.027, 0.118, 0.35, 0.637, 0.881, 1.143, 1.401]}, "notes_on_the_results": {"remarks": ["HSE06's highest filled and lowest empty levels at Γ, which may be a defect's, lie 2.65, 2.78, 2.82, 2.77 eV apart in the cells. It puts the six levels on each side of the gap 1.15 eV further apart, on average, than r²SCAN does.", "Tauc's line is fitted to the cells' mean r²SCAN spectrum of independent electrons, raised by that much, where α is 30,000 to 200,000 cm⁻¹. α first reaches 10,000 cm⁻¹ at 3.40 eV and 100,000 cm⁻¹ at 4.85 eV.", "The cells' own indices are 1.899, 1.893, 1.889, 1.913, and those cells' mean density is 5.325 g/cm³."]}, "run_times": ["melt and quench on the learned potential PET-MAD-S 1.6 (with VASP's single points, to correct its pressure), 6 runs (98 to 103 atoms): 1,680 to 4,875 s each on 16 vCPUs (AMD EPYC, Intel Xeon).", "r²SCAN+rVV10 relaxation in VASP, 6 runs (98 to 103 atoms): 300 to 751 s each on 16 vCPUs (AMD EPYC, Intel Xeon).", "r²SCAN response to a field in VASP, 4 runs (98 to 101 atoms): 1,295 to 2,296 s each on 16 vCPUs (AMD EPYC, Intel Xeon).", "r²SCAN+rVV10 force constants in VASP, 4 runs (98 to 101 atoms): 768 to 852 s each on 16 vCPUs (AMD EPYC).", "r²SCAN+rVV10 elastic constants in VASP, 6 runs (98 to 103 atoms): 852 to 1,783 s each on 16 vCPUs (AMD EPYC, Intel Xeon).", "HSE06 levels in VASP, 4 runs (98 to 101 atoms): 150 to 380 s each on 16 vCPUs (AMD EPYC, Intel Xeon).", "r²SCAN optical spectrum in VASP, 4 runs (98 to 101 atoms): 1,313 to 1,948 s each on 16 vCPUs (AMD EPYC, Intel Xeon).", "r²SCAN response to a field in VASP (again, by damped steps, as the Born charges had missed their sum rule) (101 atoms): 5,151 s on 16 vCPUs (AMD EPYC)."]}